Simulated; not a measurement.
{"formula": "Y3Ni8In", "space_group": "R3m", "property": "electric field gradients and quadrupole couplings", "method": {"name": "r²SCAN", "program": "dft", "known_error": "In our tests on 74 crystals, 83 quadrupole couplings of various elements lay typically 10% from the measured ones, and within 25% four times in five, though small ones can be far off."}, "notes": ["Spin–orbit coupling is left out, which can move the gradients at and beside In. In our tests it moved some heavy elements' by next to nothing, and Bi's in Bi₂Se₃ by over half."], "caution": "Some of these results are doubtful; see the notes after them.", "values": {"sites": null}, "structure": {"cell": {"a": 4.987, "c": 24.52}, "sites": [["Y", "3a", 0, 0, 0], ["Y", "3a", 0, 0, 0.1272], ["Y", "3a", 0, 0, 0.5084], ["Ni", "3a", 0, 0, 0.3156], ["Ni", "3a", 0, 0, 0.8156], ["Ni", "9b", 0.1674, 0.8326, 0.3989], ["Ni", "9b", 0.1678, 0.8322, 0.8997], ["In", "3a", 0, 0, 0.631]], "relaxed_in": "r²SCAN", "starting_structure": "a calculated one from the Alexandria database"}, "ground_state": {"method": "r²SCAN", "program": "dft", "energy_above_hull_meV_per_atom": 26, "magnetic_order": "none"}, "notes_on_the_results": {"notes": ["The gradients are for atoms at rest. Vzz is the tensor's principal value of largest size, in 10²¹ V/m², and η its asymmetry. C_Q is the size of eQVzz/h, for ¹¹⁵In, which has spin 9/2 and Q = +772 mb (Stone, IAEA, INDC(NDS)-0833, 2021). A site's number counts its element's sites in the structure's order. None is given as a value, since a gradient at In didn't settle.", "The gradient at In didn't settle, since its Vzz of about +0.12 changes by 0.04 on a coarser mesh of k-points.", "Vzz at other sites: Y1 +2.77, Y2 −0.76, Y3 −1.84, Ni1 −2.91, Ni2 −3.86, Ni3 −4.08, Ni4 −3.74.", "At another element's site that isn't called unsure, a coarser mesh of k-points may change the gradient by up to a quarter, or by 0.04 × 10²¹ V/m² where it is small."]}, "run_times": {"this_property": ["r²SCAN single point with electric field gradients (12 atoms, 1,323 k-points): 34 s on 16 vCPUs (AMD EPYC).", "r²SCAN single point with electric field gradients (12 atoms, 500 k-points): 58 s on 4 vCPUs (Intel Xeon).", "Together these used 13 vCPU-minutes."]}}